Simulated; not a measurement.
{"formula": "Ba4In2Te2S5", "space_group": "P4/mbm", "property": "band gap under pressure", "method": {"name": "r²SCAN+rVV10, from cells of slightly less and more volume with the shape and atoms relaxed, at 0 K", "program": "dft", "known_error": "In our tests of r²SCAN on nine mostly stiff crystals without moments, the gap's dE/d ln V was on average 1.0 eV from the measured one and its dE/dP 7 meV per GPa, though a soft crystal's error per GPa can be many times that."}, "notes": ["The slopes leave out spin–orbit coupling, which can change them.", "The remaining notes are on the crystal's structure and ground state.", "The gap in r²SCAN+rVV10 is typically 20 to 30% too narrow, by our tests.", "With spin–orbit coupling a gap in r²SCAN+rVV10 is usually too narrow, so it needn't be nearer the real one than the gap without."], "caution": "Some of these results are doubtful; see the notes after them.", "structure": {"cell": {"a": 8.37, "c": 11.042}, "sites": [["Ba", "4e", 0, 0, 0.2815], ["Ba", "4g", 0.1576, 0.6576, 0], ["In", "4f", 0, 0.5, 0.3396], ["Te", "4h", 0.185, 0.685, 0.5], ["S", "2a", 0, 0, 0], ["S", "8k", 0.3433, 0.8433, 0.1952]], "relaxed_in": "r²SCAN+rVV10", "starting_structure": "a calculated one from the Materials Project"}, "values": {"gap_slope_with_pressure_meV_per_GPa": -14.9, "gap_slope_with_log_volume_eV": 0.57, "least_direct_gap_slope_with_log_volume_eV": 0.7, "hydrostatic_bulk_modulus_GPa": 38.5}, "ground_state": {"method": "r²SCAN+rVV10", "program": "dft", "energy_above_hull_meV_per_atom": 0, "band_gap_eV": 2.39, "band_gap_with_spin_orbit_eV": 2.28, "magnetic_order": "none"}, "notes_on_the_results": {"notes": ["With 2% less and more volume (steps of 0.02 in ln V), and the shape and atoms relaxed, the pressure changes by +0.80 and −0.74 GPa, which is a bulk modulus of 38.5 GPa. Each 1% of volume changes a by 0.37% and c by 0.27%.", "The r²SCAN+rVV10 gap changes by −13 meV when squeezed and by +10 meV when stretched, so dE/d ln V is 0.57 eV and dE/dP is −14.9 meV per GPa.", "The least direct gap changes by −15 meV when squeezed and by +13 meV when stretched, so its dE/d ln V is 0.70 eV and its dE/dP is −18.2 meV per GPa.", "A slope of under 1 eV in the volume is within the method's error, so even its sign is unsure."]}, "run_times": {"this_property": ["r²SCAN+rVV10 relaxation in a fixed cell, 5 runs (26 atoms, 64 k-points): from 16 s (1 step) to 40 s (5 steps) on 16 vCPUs (AMD EPYC), summing to 2.2 min.", "r²SCAN+rVV10 single point with band energies, 3 runs (26 atoms, bands at 23 k-points): from 11 s to 15 s (both of those: 18 k-points) on 16 vCPUs (AMD EPYC), summing to 39 s.", "Together these used 45 vCPU-minutes."]}}